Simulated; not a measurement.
{"formula": "ZrWMn", "space_group": "Imma", "property": "magnetic ground state among collinear orders", "method": {"name": "r²SCAN", "program": "dft", "known_error": "On metals of V to Ni other than oxides and halides in our tests, it told rightly whether a magnet has a net moment or is an antiferromagnet in 82 of 96, made strong magnets' net moments 14% too large on average, and gave moments to 13 of 22 that have no magnetic order. Its competing phases and elements may have used any of our builds. Put on one zero, their energies agreed within 0.13 meV per atom in nine of ten, but about one magnetic run in fifty ended in another state."}, "notes": ["The moments are spins alone, and a site's is that within a sphere whose radius is about 0.4 of its atom's shortest bond.", "The values with spin–orbit coupling rest on a further run, with no atom moved and the spins started along c. All the others leave it out.", "Plain r²SCAN's moments in the antiferromagnetic metals that we tested were about right where the measured ones are large, but 1 to 2 μB too high where those are about 2 μB or less. Plain r²SCAN also gives moments, small or large, to many metals that have no magnetic order."], "caution": "Some of these results are doubtful; see the notes after them.", "values": {"magnetic_order": "antiferromagnetic", "kind_of_order_is_decided_in_this_method": true, "net_moment_μB_per_formula_unit": 0.0, "site_moments_μB": {"Zr": [0.17, -0.17], "Mn": [2.47, -2.47]}, "with_spin_orbit": {"sizes_of_spin_moments_μB": {"Zr": 0.17, "Mn": 2.47}}, "without_it_on_the_same_k_points": {"sizes_of_spin_moments_μB": {"Zr": 0.17, "Mn": 2.47}}, "list_of_orders": [{"order": "the ground state's order (spins opposed in none of the Mn–Mn pairs at 2.66 Å, all at 4.51 Å and none at 5.18 Å)", "energy_meV_per_magnetic_atom": -62}, {"order": "parallel spins", "energy_meV_per_magnetic_atom": 0}, {"order": "spins opposed in half of the Mn–Mn pairs at 2.66 Å, half at 4.51 Å and none at 5.18 Å", "energy_meV_per_magnetic_atom": 28}, {"order": "spins opposed in none of the Mn–Mn pairs at 2.66 Å, half at 4.51 Å and all at 5.18 Å", "energy_meV_per_magnetic_atom": 36}, {"order": "spins opposed in all of the Mn–Mn pairs at 2.66 Å, none at 4.51 Å and none at 5.18 Å", "energy_meV_per_magnetic_atom": 46}]}, "structure": {"cell": {"a": 5.188, "b": 5.291, "c": 7.388}, "sites": [["Zr", "4e", 0, 0.25, 0.6258], ["W", "4c", 0.25, 0.25, 0.25], ["Mn", "4a", 0, 0, 0]], "relaxed_in": "r²SCAN", "starting_structure": "a calculated one, made by putting other elements into a structure from the Materials Project or the Crystallography Open Database and relaxing it with the learned potential PET-OMat"}, "ground_state": {"method": "r²SCAN", "program": "dft", "energy_above_hull_meV_per_atom": 72}, "notes_on_the_results": {"notes": ["By their coarse meshes of k-points, the list's energies can be several meV off.", "Spins are parallel out to 2.65 Å, and opposed in all of the Mn–Mn pairs at 4.51 Å and in none at 5.19 Å. The spins form alternating (001) layers, 3.7 Å apart.", "This is the lowest state found from 16 collinear starts. The list's distances and energies, per Mn, are from rougher runs with fewer k-points, on the structure relaxed from parallel spins. With the two compared states relaxed and with the full k-points, this state lies 63 meV per Mn below parallel spins. The list leaves out further states, from +74 up."]}}